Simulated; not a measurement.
{"material": "amorphous SiO₂/largely crystalline HfO₂ with an oxide layer of 50% Ag and 50% Lu, at 10.9×10¹⁴ cations/cm²", "family": "thinner and thicker dipole layers between amorphous silica and largely crystalline hafnia", "design": {"dopant": "Lu", "codopant": "Ag", "share": 50, "cations": 12}, "added_cations_1e14_per_cm2": {"Ag": 5.44, "Lu": 5.44}, "method": "Learned potentials made this structure. NEP89 quenched the two films, and PET-MAD relaxed them, and then, with every mass set to 25 u, melted the middle of the stack at 5000 K, held it at 3200 K for 4.5 ps, cooled it to 1400 K in 9 ps and then to 100 K, and relaxed it. r²SCAN at 500 eV (PAW, Γ point, dipole correction) then relaxed it for up to 12 steps, towards 0.12 eV/Å. Atoms tagged 0 stayed where the potentials put them, and those tagged 2 moved as one body. The undoped stacks' and crystalline oxides' values were calculated beforehand in the DFT code, with the same PAW files. A threshold shift is the vacuum step of a blank, which is the same stack with a layer of HfO₂, less this stack's. The blank's layer has as many cations as this one. What HSE06 adds to the blank is taken from a blank with eight. No cell was tested for whether bonds still join the silica to the hafnia.", "check_against_measurements": "At this dose the method failed its check. With La, Al and Y, mean shifts from the blank were 0.37 V off, where predicting no shift gives 0.29, though the three came out in the measured order. From the stack with no layer, which wasn't the check's zero, they were 0.20 V off. The measured values were interpolated or scaled from other doses, and the other elements and quantities are unchecked at this one. No measured shift was compared for Ag. No measured shift was compared for Lu.", "limits": "There is no silicon channel, gate metal or fixed charge, and the layer was put at the interface by hand. The potentials have no explicit long-range electrostatics. PET-MAD's energies favour large dipoles more than r²SCAN's do, so it probably exaggerates differences between layers. The slab's free faces can set its gap. The melt's height is fixed by an assumed volume for each oxide, which the added thickness mostly repeats.", "note": "This is one small glass. Its step scatters from glass to glass by 0.6 to 1.2 V, depending on the layer, so only the mean of many is a prediction. A state's shares are as the DFT code divides it among the atoms, and another division would give other shares.", "zero_of_the_shifts": "The blank only adds HfO₂ to HfO₂, which should shift nothing, yet its vacuum step lies 0.41 ± 0.05 V from that of the stack with no layer, for an unknown cause. So the zero of these shifts is unsure by about that much, and those from the blank were mostly more negative than the measured ones.", "threshold_shift_of_all_cells_V": {"mean": -1.001, "standard_error": 0.092, "cells": 122, "mean_from_the_stack_with_no_layer": -0.573}, "r2SCAN": {"vacuum_step_hafnia_less_silica_eV": -0.837, "slab_gap_eV": 2.049, "highest_filled_state_shares": {"O": 0.41, "Si": 0.01, "Hf": 0.02, "Ag": 0.54, "Lu": 0.02}, "lowest_empty_state_shares": {"O": 0.41, "Si": 0.04, "Hf": 0.02, "Ag": 0.51, "Lu": 0.02}, "threshold_shift_V": -1.154, "largest_force_left_eV_per_angstrom": 0.218, "dopants": {"Ag": {"effective_coordination_number": 3.32, "oxygen_bond_angstrom": 2.308, "share_of_its_oxygens_on_Si": 0.67, "share_of_its_oxygens_on_Hf": 0.56}, "Lu": {"effective_coordination_number": 5.69, "oxygen_bond_angstrom": 2.22, "share_of_its_oxygens_on_Si": 0.33, "share_of_its_oxygens_on_Hf": 0.7}}, "Si_O_Si_bridges": 40, "oxygens_on_one_Si": 16, "O_O_bonds": 0}, "structure_from_the_learned_potentials": {"cell_angstrom": [10.5, 10.5, 31.0], "elements": "O O Si O Si Si Si O O O O Si O O O O O O O Si O Si O Si O Si Si O O Si O Si O O O O O Si O O Si O Si Si O O Si O O O O Si Si O O O Si O Si O O O O O O O O Si O Si Si O Hf O O Hf O Hf O O Hf O Hf O O O O O Hf Hf O O Hf O O O O Hf O O Hf O O O O O O O Hf Hf O O O O Hf O Hf O Hf Hf O O Hf Hf Hf O O Hf O O Hf O Hf O O O O Hf O Hf O O O O O Ag O O O Ag O Ag Lu Ag O O O Lu O Ag O Lu Ag O Lu Lu O Lu", "tags": "011100011011011010010101011011011011110001000101111110110001100010011101221111111222212112211211212112111122122121222221122211212222211122112121111111111111111111111111", "positions_angstrom": [[1.367, 3.552, 9.42], [3.455, 4.892, 10.581], [6.93, 4.799, 9.907], [5.218, 3.084, 11.617], [2.68, 0.043, 7.624], [1.785, 3.06, 7.923], [7.221, 2.867, 6.308], [2.83, 9.7, 13.111], [9.26, 0.496, 10.543], [1.906, 1.447, 7.856], [7.905, 9.115, 11.908], [3.128, 8.214, 12.605], [5.672, 4.278, 9.011], [3.875, 6.374, 16.158], [4.213, 4.999, 13.118], [3.459, 10.0, 8.97], [2.161, 1.517, 13.813], [0.466, 3.497, 6.998], [2.461, 7.602, 8.95], [7.396, 5.713, 16.933], [6.526, 1.433, 5.907], [0.468, 6.236, 12.371], [8.234, 2.994, 7.66], [7.795, 10.382, 10.789], [9.153, 5.465, 6.93], [4.689, 4.637, 11.612], [9.282, 8.512, 12.655], [6.089, 9.77, 7.141], [4.315, 0.518, 14.953], [2.784, 0.134, 14.443], [8.081, 5.749, 9.249], [0.194, 10.336, 10.895], [0.87, 5.456, 11.016], [5.876, 3.805, 6.521], [4.788, 2.377, 16.827], [9.64, 7.088, 11.952], [6.02, 5.548, 11.117], [1.944, 4.293, 10.723], [10.291, 7.312, 8.244], [7.688, 7.738, 7.719], [4.943, 3.433, 7.832], [1.804, 7.206, 12.698], [8.811, 6.591, 8.051], [9.366, 3.856, 6.778], [3.839, 0.305, 6.477], [3.76, 8.324, 11.108], [5.399, 0.698, 6.873], [2.076, 3.294, 11.977], [7.334, 3.083, 13.176], [6.854, 1.038, 11.391], [4.123, 7.509, 13.637], [8.444, 1.22, 16.348], [6.807, 2.636, 11.747], [5.242, 8.067, 8.931], [7.611, 3.507, 10.601], [10.464, 3.902, 19.928], [3.756, 8.474, 9.502], [8.5, 3.417, 5.389], [6.584, 8.789, 8.308], [1.269, 0.969, 11.261], [0.252, 5.311, 13.654], [1.533, 9.385, 7.328], [3.312, 3.668, 7.621], [7.314, 9.8, 9.357], [1.795, 10.019, 15.547], [0.505, 9.265, 9.721], [5.182, 1.82, 8.064], [5.382, 0.995, 16.159], [10.286, 2.412, 13.033], [1.229, 2.023, 12.537], [1.046, 8.33, 8.507], [10.482, 9.536, 12.294], [8.494, 9.549, 24.077], [4.996, 0.485, 25.604], [5.396, 10.485, 17.399], [8.382, 0.216, 19.635], [5.111, 6.926, 21.54], [3.294, 3.406, 21.343], [1.657, 9.423, 21.925], [9.815, 9.228, 19.641], [10.489, 2.673, 21.52], [10.241, 5.417, 23.796], [1.489, 4.298, 24.081], [3.244, 0.161, 23.792], [3.242, 5.409, 23.786], [8.502, 8.97, 21.943], [10.244, 0.166, 23.784], [7.849, 5.24, 15.431], [1.206, 5.574, 20.182], [6.743, 6.885, 25.177], [1.491, 0.483, 25.605], [1.984, 7.73, 19.842], [2.764, 6.038, 14.643], [1.489, 2.925, 25.555], [6.72, 3.66, 19.89], [7.231, 8.994, 19.475], [4.988, 2.927, 25.559], [8.699, 7.647, 18.662], [3.241, 2.883, 23.599], [8.717, 5.496, 17.949], [6.612, 2.615, 21.529], [8.49, 5.737, 25.611], [9.284, 1.23, 21.048], [3.185, 5.472, 20.809], [7.345, 7.349, 17.141], [1.259, 6.77, 21.982], [10.242, 8.14, 23.598], [6.742, 8.138, 23.594], [6.619, 8.246, 21.33], [10.243, 6.887, 25.183], [4.992, 5.736, 25.6], [6.661, 0.974, 20.358], [10.244, 2.89, 23.597], [9.892, 6.643, 20.167], [3.243, 6.882, 25.174], [3.242, 8.134, 23.59], [10.244, 1.633, 25.179], [6.744, 0.166, 23.787], [6.743, 1.631, 25.182], [3.214, 0.227, 21.292], [1.85, 1.775, 21.277], [8.494, 0.484, 25.605], [1.492, 9.548, 24.076], [3.243, 1.632, 25.183], [10.474, 8.298, 21.365], [4.269, 6.665, 18.656], [8.492, 8.179, 25.551], [3.133, 7.439, 21.533], [4.992, 8.177, 25.548], [8.494, 2.925, 25.553], [4.992, 4.294, 24.08], [6.743, 5.413, 23.789], [8.493, 4.3, 24.082], [1.444, 4.17, 21.974], [3.481, 0.08, 19.44], [5.142, 4.107, 21.974], [1.495, 8.177, 25.549], [4.994, 9.548, 24.076], [4.796, 9.401, 21.872], [0.051, 8.898, 15.668], [1.495, 5.736, 25.606], [8.49, 3.768, 21.936], [6.738, 2.887, 23.602], [4.568, 1.747, 21.393], [1.47, 7.267, 15.547], [6.151, 7.627, 12.578], [10.225, 7.974, 17.365], [3.907, 3.456, 19.364], [6.932, 1.176, 15.639], [4.205, 2.939, 14.275], [9.272, 8.312, 14.225], [0.095, 5.526, 16.536], [2.511, 7.382, 17.748], [6.014, 5.235, 14.348], [8.284, 1.253, 17.973], [6.095, 4.968, 17.52], [9.228, 2.559, 15.83], [8.505, 4.782, 19.981], [9.356, 10.436, 16.013], [5.303, 8.359, 17.775], [1.826, 5.451, 18.243], [5.332, 5.443, 19.973], [0.883, 2.95, 15.815], [7.294, 6.584, 20.232], [4.971, 1.474, 18.954], [9.072, 3.786, 14.109], [2.595, 4.198, 15.535], [3.94, 4.503, 17.322]]}, "structure_after_r2SCAN": {"cell_angstrom": [10.5, 10.5, 31.0], "elements": "O O Si O Si Si Si O O O O Si O O O O O O O Si O Si O Si O Si Si O O Si O Si O O O O O Si O O Si O Si Si O O Si O O O O Si Si O O O Si O Si O O O O O O O O Si O Si Si O Hf O O Hf O Hf O O Hf O Hf O O O O O Hf Hf O O Hf O O O O Hf O O Hf O O O O O O O Hf Hf O O O O Hf O Hf O Hf Hf O O Hf Hf Hf O O Hf O O Hf O Hf O O O O Hf O Hf O O O O O Ag O O O Ag O Ag Lu Ag O O O Lu O Ag O Lu Ag O Lu Lu O Lu", "tags": "011100011011011010010101011011011011110001000101111110110001100010011101221111111222212112211211212112111122122121222221122211212222211122112121111111111111111111111111", "positions_angstrom": [[1.367, 3.552, 9.42], [3.474, 4.888, 10.504], [6.93, 4.81, 9.904], [5.208, 3.128, 11.627], [2.68, 0.043, 7.624], [1.785, 3.06, 7.923], [7.221, 2.867, 6.308], [2.854, 9.728, 12.973], [9.258, 0.502, 10.53], [1.906, 1.447, 7.856], [7.905, 9.162, 11.925], [3.166, 8.21, 12.584], [5.672, 4.278, 9.011], [4.009, 6.294, 16.224], [4.189, 5.136, 13.021], [3.459, 10.0, 8.97], [2.217, 1.515, 13.758], [0.466, 3.497, 6.998], [2.461, 7.602, 8.95], [7.351, 5.679, 16.855], [6.526, 1.433, 5.907], [0.491, 6.266, 12.328], [8.234, 2.994, 7.66], [7.789, 10.396, 10.785], [9.153, 5.465, 6.93], [4.704, 4.702, 11.551], [9.289, 8.525, 12.593], [6.089, 9.77, 7.141], [4.426, 0.449, 14.77], [2.852, 0.114, 14.336], [8.081, 5.749, 9.249], [0.197, 10.352, 10.89], [0.925, 5.492, 10.983], [5.876, 3.805, 6.521], [4.957, 2.373, 16.544], [9.716, 7.158, 11.831], [6.04, 5.566, 11.085], [1.97, 4.308, 10.702], [10.291, 7.312, 8.244], [7.688, 7.738, 7.719], [4.943, 3.433, 7.832], [1.848, 7.198, 12.719], [8.811, 6.591, 8.051], [9.366, 3.856, 6.778], [3.839, 0.305, 6.477], [3.797, 8.265, 11.095], [5.399, 0.698, 6.873], [2.097, 3.316, 11.961], [7.345, 3.076, 13.14], [6.824, 1.05, 11.359], [4.145, 7.622, 13.714], [8.56, 1.168, 16.177], [6.798, 2.648, 11.716], [5.242, 8.067, 8.931], [7.608, 3.5, 10.567], [10.654, 3.772, 19.721], [3.756, 8.474, 9.502], [8.5, 3.417, 5.389], [6.584, 8.789, 8.308], [1.278, 0.991, 11.222], [0.16, 5.347, 13.584], [1.533, 9.385, 7.328], [3.312, 3.668, 7.621], [7.314, 9.8, 9.357], [1.908, 9.96, 15.448], [0.505, 9.265, 9.721], [5.182, 1.82, 8.064], [5.528, 0.97, 15.925], [10.32, 2.415, 13.024], [1.257, 2.034, 12.508], [1.046, 8.33, 8.507], [10.491, 9.574, 12.307], [8.725, 9.393, 23.88], [5.227, 0.328, 25.408], [5.566, 10.514, 17.194], [8.578, 0.059, 19.474], [5.353, 6.698, 21.602], [3.493, 3.273, 21.162], [1.896, 9.308, 21.715], [9.958, 9.053, 19.441], [10.71, 2.533, 21.318], [10.472, 5.261, 23.599], [1.72, 4.142, 23.884], [3.475, 0.005, 23.596], [3.473, 5.252, 23.59], [8.704, 8.848, 21.75], [10.475, 0.01, 23.588], [7.709, 5.158, 15.352], [1.373, 5.457, 20.059], [6.974, 6.728, 24.981], [1.722, 0.327, 25.409], [1.854, 7.603, 19.668], [2.903, 6.063, 14.662], [1.72, 2.769, 25.359], [6.877, 3.496, 19.68], [7.385, 8.868, 19.35], [5.219, 2.77, 25.362], [8.783, 7.523, 18.557], [3.472, 2.726, 23.402], [8.716, 5.381, 17.776], [6.811, 2.487, 21.356], [8.722, 5.581, 25.415], [9.604, 1.055, 20.794], [3.388, 5.327, 20.613], [7.364, 7.299, 17.039], [1.543, 6.649, 21.807], [10.473, 7.984, 23.402], [6.973, 7.982, 23.398], [6.796, 8.073, 21.216], [10.474, 6.731, 24.987], [5.224, 5.579, 25.404], [6.896, 0.834, 20.233], [10.475, 2.734, 23.401], [10.003, 6.459, 20.044], [3.475, 6.726, 24.977], [3.474, 7.978, 23.394], [10.475, 1.477, 24.982], [6.975, 0.009, 23.591], [6.975, 1.475, 24.986], [3.426, 0.11, 21.093], [2.076, 1.66, 21.088], [8.725, 0.327, 25.408], [1.724, 9.392, 23.88], [3.474, 1.475, 24.987], [10.735, 8.147, 21.152], [4.383, 7.172, 19.178], [8.723, 8.022, 25.354], [3.439, 7.327, 21.234], [5.223, 8.02, 25.352], [8.726, 2.769, 25.356], [5.223, 4.137, 23.884], [6.975, 5.257, 23.592], [8.724, 4.144, 23.886], [1.639, 4.043, 21.776], [3.709, 0.015, 19.244], [5.354, 3.966, 21.771], [1.726, 8.021, 25.353], [5.225, 9.391, 23.88], [5.001, 9.237, 21.641], [0.128, 8.837, 15.516], [1.726, 5.58, 25.41], [8.702, 3.591, 21.73], [6.969, 2.73, 23.405], [4.785, 1.62, 21.197], [1.607, 7.251, 15.568], [6.29, 8.178, 13.558], [10.151, 7.922, 17.134], [4.064, 3.299, 19.167], [7.08, 1.092, 15.396], [4.296, 2.918, 14.06], [9.223, 8.234, 14.154], [0.256, 5.462, 16.631], [2.746, 7.397, 17.745], [5.997, 5.287, 14.191], [8.363, 1.077, 17.79], [6.028, 5.037, 17.551], [9.28, 2.578, 15.777], [8.683, 4.626, 19.802], [9.535, 10.461, 15.755], [5.443, 8.492, 17.817], [2.148, 5.371, 18.141], [5.492, 5.35, 19.847], [0.941, 2.944, 15.7], [7.435, 6.432, 20.082], [5.234, 1.423, 18.805], [9.076, 3.812, 14.067], [2.685, 4.16, 15.367], [3.968, 4.276, 17.155]]}, "run_times": ["melt and quench of 2 cells with the learned potential PET-MAD, 64 runs (168 atoms): 2,308 to 5,326 s each on 4 vCPUs (AMD EPYC, Intel Xeon).", "r²SCAN relaxation, 125 runs (168 atoms): 147 to 1,434 s each on 16 vCPUs (AMD EPYC, Intel Xeon).", "HSE06 single point, 4 runs (168 atoms): 546 to 1,213 s each on 16 vCPUs (AMD EPYC, Intel Xeon)."]}